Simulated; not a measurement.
{"material": "perovskite SrTiO₃ with 4 Ca for Sr and 4 Hf for Ti in 8 formula units, with its cations in a quasi-random order, stress-free", "wanted": "its permittivity, soft modes and gap, as a capacitor's dielectric", "series": ["perovskite SrTiO₃ with 4 M for Sr and 4 Hf for Ti in 8 formula units, with its cations in a quasi-random order, stress-free: M changes", "perovskite SrTiO₃ with 4 Ca for Sr and 4 M for Ti in 8 formula units, with its cations in a quasi-random order, stress-free: M changes", "perovskite SrTiO₃ with 4 Ca for Sr in 8 formula units, made neutral, with its cations in a quasi-random order, stress-free: what makes it neutral changes", "perovskite SrTiO₃ with n times 1 Ca for Sr and 1 Hf for Ti, with its cations in a quasi-random order, stress-free: the share changes", "perovskite ATiO₃ with 4 Ca for A and 4 Hf for Ti in 8 formula units, with its cations in a quasi-random order, stress-free: A changes"], "method": "Plane-wave PAW DFT in VASP 6.6.1 (a patched build, r10), at 0 K and without spin, in a neutral periodic cell, Sr₄Ca₄Ti₄Hf₄O₂₄. It has a cutoff of 600 eV, mostly the GW potentials, a correction for Pulay stress, and 8 k-points, moved a quarter of a step off Γ. Its cations' order is the one in that cell whose pair correlations are nearest to a random alloy's. The learned potential PET-MAD searched for distortions from 34 shaken starts, and PBEsol relaxed its lowest 3 minima and went on from the lowest. As the cell repeats, its added Ca and Hf atoms form an endless network of sites under 4 Å apart. Each functional relaxed the atoms and the lattice itself, and went on downhill wherever a vibration at Γ was unstable, alone or with a strain, whose stiffness was taken from the learned potential. So only distortions with this cell's period were tried. Force constants are by central differences: along all 117 directions in PBEsol, and along the soft and polar ones (21 in r²SCAN+rVV10 and 24 in the LDA) in the others, with PBEsol's between the rest. Optical permittivities and Born charges are by perturbation theory, which VASP doesn't have for meta-GGAs. So each permittivity that is labelled r²SCAN+rVV10 has that functional's structure and forces, but PBEsol's optical part and Born charges on that structure. For fields of 1 MV/cm, the atoms are relaxed at fixed strain under the field's forces on their zero-field Born charges, with the symmetry that the field leaves. Gaps are on a finer mesh through Γ. A hybrid's is for the r²SCAN+rVV10 structure, as PBEsol's gap there plus the hybrid's change from it on a coarse mesh. The dielectric-dependent hybrid is PBE0 with its share of exact exchange set to 1 over PBEsol's mean optical permittivity there.", "definitions": "Permittivities are relative and at fixed strain, for one domain with classical ions at 0 K, and have no part from moving walls, hopping defects or carriers. a, b and c are the conventional axes of the ideal perovskite structure, as this cell deforms them. Where it shears them, values along a, b and c are along the three perpendicular directions that lie nearest to them. A mean is a third of the trace. A numerical range is for every force constant being 0.1 eV/Å² stiffer or softer, and a permittivity is given as over a value where a direction that carries a dipole is too flat to resolve. The permittivity between two fields is the change in electric displacement over the change in field, each applied to the relaxed cell. An axis's soft mode is the lowest transverse vibration that gives at least a tenth of the ions' permittivity along it, or else the one that gives most. Where several give about a tenth, a slight change in the forces can change which that is. A negative frequency is an imaginary one. A polar distortion is one that allows a polarisation which the ions on their ideal sites wouldn't, and may be only a dopant's off-centring. Shifts are from the nearest ideal sites, less the anions' mean shift. Their polarisation has no part from the electrons, and includes that of the atoms that move around a dopant or vacancy, which isn't ferroelectricity. Space groups hold within 0.012 Å, and coordinations are Hoppe's effective ones. A cell's framework is the bonds of the cations on Ti's sites, up to 1.3 times each one's mean length. The cell counts as its phase while it keeps most of the ideal framework's bonds, gains few others, and keeps roughly its shape, so it may be tilted, distorted, or rebuilt around a dopant.", "known_errors": ["Against measurements, where the first method is judged by marks that were set beforehand. In these checks alone, a cell with any polar distortion counts as having a 1/ε of 0, since none of the measured crystals is ferroelectric.", "1/ε of titanates and KTaO₃ at room temperature, in r²SCAN+rVV10, PBEsol and the LDA: 5 values are off by a mean 46%, 61% and 32%, or with signs −43%, −61% and −12% (mark 20%). That misses. Scored again afterwards, with each polar cell's own permittivity: 5 values are off by a mean 36%, 42% and 32%, or with signs −33%, −41% and −12%.", "1/ε of rutile, titanates and BaZrO₃ under 50 K, in r²SCAN+rVV10, PBEsol and the LDA: 6 values are off by a mean 32%, 49% and 31%, or with signs −27%, −49% and −2.7% (mark 20%). That misses.", "1/ε between undoped oxides or their axes, in r²SCAN+rVV10, PBEsol and the LDA: 20 changes are off by 23%, 24% and 26% of their mean size (mark 50%); the sign is right in 20, 20 and 20 of 20 (mark 80%). That passes. Scored again afterwards, with each polar cell's own permittivity: 20 changes are off by 24%, 26% and 26% of their mean size; the sign is right in 20, 19 and 20 of 20.", "1/ε with doping or alloying, in rutile, perovskites and MgO, where Al in rutile has only a sign, in r²SCAN+rVV10, PBEsol and the LDA: 7 changes are off by 132%, 122% and 136% of their mean size (mark 50%); the sign is right in 8, 5 and 7 of 10 (mark 80%). That misses. Scored again afterwards, with each polar cell's own permittivity: 7 changes are off by 62%, 72% and 63% of their mean size; the sign is right in 8, 6 and 7 of 10.", "Whether a crystal, alloy or strained film is ferroelectric when cold, in r²SCAN+rVV10, PBEsol and the LDA: it's right in 17, 15 and 17 of 19 (mark 80%). That passes.", "SrTiO₃'s permittivity between ±1 MV/cm at room temperature, from a fit that is probably extrapolated, and which of two directions in rutile a field lowers more, in r²SCAN+rVV10, PBEsol and the LDA: 1 value is off by 39%, 54% and 17%, or with signs 39%, 54% and 17% (mark 30%); the sign is right in 1, 1 and 1 of 1 (mark 100%). That misses.", "Undoped oxides' soft modes at room temperature, in r²SCAN+rVV10, PBEsol and the LDA: 11 values are off by a mean 17%, 27% and 15%, or with signs −14%, −27% and −9% (mark 15%). That misses.", "Undoped oxides' lattice constants at room temperature, in r²SCAN+rVV10, PBEsol and the LDA: 12 values are off by a mean 0.2%, 0.3% and 1.2%, or with signs −0.2%, −0.3% and −1.2% (mark 0.5%). That passes.", "Undoped oxides' optical permittivity, which for the first method is PBEsol's on its structure, in r²SCAN+rVV10, PBEsol and the LDA: 7 values are off by a mean 15%, 16% and 15%, or with signs 15%, 16% and 15% (mark 10%). That misses.", "Undoped oxides' gaps, mostly optical ones, in HSE06, the dielectric-dependent hybrid, r²SCAN+rVV10, PBEsol and the LDA: 18 values are off by a mean 8%, 6%, 29%, 42% and 40%, or with signs −2.6%, 3.0%, −29%, −42% and −40% (mark 10%); 11 changes are off by 38%, 20%, 38%, 48% and 43% of their mean size (mark 50%); the sign is right in 10, 11, 10, 9 and 10 of 11 (mark 80%). That passes.", "Undoped SrTiO₃ is slightly ferroelectric here in r²SCAN+rVV10 and PBEsol, but not in the LDA, so a change that undoes this can raise its permittivity. The real crystal isn't polar even when cold, because of its ions' quantum motion, which is left out here.", "A ferroelectric cell's permittivity is that of one frozen domain. So a dopant or strain that makes it more polar can lower it here, and yet raise it at room temperature, by bringing the Curie point nearer. No such permittivity has a check against measurements.", "A finer k-mesh moved a soft mode's force constant by up to 0.1 eV/Å² in rutile, anatase and SrTiO₃, which is about 3% of a permittivity of 100, and 30% of one of 1,000. Equivalent axes can differ by as much. Four cases were repeated whole on finer meshes, which moved their gaps by under 1%.", "In the first 63 repeats in Quantum ESPRESSO, with other potentials, PBEsol's 1/ε differed by a median 3%. Soft crystals differed more: KTaO₃'s permittivity was about 330 here and 2,500 there, and BaO's 109 and 75.", "A doped cell is one arrangement, and not an average over them. So the arrangement, and the cell's shape, can decide the sign of a change, and of a trend with the share.", "The learned potential slightly favours polar forms. Of the first 135 cells that were searched again from another seed, two ended lower, by 1 and 4 meV per formula unit. "], "doubts": ["Some of these results are doubtful; see the notes after them."], "static_permittivity_along_a_b_c": {"r²SCAN+rVV10": [51.0, 50.2, 91.7], "PBEsol": [51.5, 50.3, 78.2], "LDA": [49.0, 46.5, 86.3]}, "mean_static_permittivity": {"r²SCAN+rVV10": 64.3, "PBEsol": 60.0, "LDA": 60.6}, "principal_static_permittivities": {"r²SCAN+rVV10": [44.9, 55.0, 92.9], "PBEsol": [47.1, 53.1, 79.8], "LDA": [45.1, 50.0, 86.7]}, "optical_permittivity_along_a_b_c": {"PBEsol on the r²SCAN+rVV10 structure": [5.11, 5.11, 5.18], "PBEsol": [5.09, 5.09, 5.15], "LDA": [5.17, 5.17, 5.22]}, "along c (the most polarisable axis in PBEsol)": {"static_permittivity's_numerical_range": {"r²SCAN+rVV10": [85.1, 100], "PBEsol": [73.1, 85.0], "LDA": [80.3, 93.9]}, "permittivity_between_fields_of_±1_MV_per_cm": {"r²SCAN+rVV10": 87.0, "PBEsol": 99.0, "LDA": 82.6}, "polarisation_gained_in_each_field_uC_per_cm2": {"r²SCAN+rVV10": [5.46, 9.76], "PBEsol": [5.32, 12.04], "LDA": [5.55, 8.89]}, "energy_stored_in_each_field_J_per_cm3": {"r²SCAN+rVV10": [2.47, 3.84], "PBEsol": [2.49, 4.42], "LDA": [2.55, 3.96]}}, "soft_mode_along_a_b_c_per_cm": {"r²SCAN+rVV10": [56, 56, 79], "PBEsol": [61, 157, 114], "LDA": [66, 83, 78]}, "its_share_of_the_ions'_permittivity": {"r²SCAN+rVV10": [0.2, 0.07, 0.13], "PBEsol": [0.15, 0.07, 0.11], "LDA": [0.1, 0.06, 0.15]}, "the_cell's_lowest_and_highest_optical_vibration_per_cm": {"PBEsol": [61, 819]}, "gap_eV": {"r²SCAN+rVV10": 3.07, "PBEsol": 2.72, "LDA": 2.62, "HSE06": 4.24, "dielectric-dependent hybrid": 4.47}, "dielectric-dependent_hybrid's_share_of_exact_exchange": 0.195, "space_group": {"r²SCAN+rVV10": "P1, with a polar distortion", "PBEsol": "P1, with a polar distortion", "LDA": "P1, with a polar distortion"}, "a_b_c_A": {"r²SCAN+rVV10": [3.947, 3.953, 3.944], "PBEsol": [3.945, 3.951, 3.937], "LDA": [3.906, 3.913, 3.9]}, "angles_deg": {"r²SCAN+rVV10": [90.0, 90.0, 90.5], "PBEsol": [90.0, 90.0, 90.7], "LDA": [90.0, 90.0, 90.7]}, "volume_per_formula_unit_A3": {"r²SCAN+rVV10": 61.53, "PBEsol": 61.36, "LDA": 59.59}, "mean_polar_shift_of_Ti_along_a_b_c_A": {"r²SCAN+rVV10": [0.083, -0.038, 0.02], "PBEsol": [0.086, -0.038, 0.029], "LDA": [0.076, -0.029, 0.019]}, "polarisation_of_the_ions'_shifts_by_formal_charges_uC_per_cm2": {"r²SCAN+rVV10": 8.5, "PBEsol": 8.3, "LDA": 7.0}, "mean_angle_at_the_anions_that_join_octahedra_deg": {"r²SCAN+rVV10": 156.3, "PBEsol": 155.3, "LDA": 154.6}, "what_explains_them_in_r²SCAN+rVV10": {"by_element": {"Sr": {"mean_bond_A": 2.654, "shortest_bond_A": 2.435, "coordination": 8.8, "largest_shift_A": 0.19, "mean_PBEsol_born_charge_along_a_b_c_e": [2.49, 2.58, 2.48]}, "Ca": {"mean_bond_A": 2.519, "shortest_bond_A": 2.314, "coordination": 7.5, "largest_shift_A": 0.28, "mean_PBEsol_born_charge_along_a_b_c_e": [2.53, 2.43, 2.5]}, "Ti": {"mean_bond_A": 1.953, "shortest_bond_A": 1.845, "coordination": 5.6, "largest_shift_A": 0.15, "mean_PBEsol_born_charge_along_a_b_c_e": [6.01, 6.0, 6.42]}, "Hf": {"mean_bond_A": 2.064, "shortest_bond_A": 2.028, "coordination": 6.0, "largest_shift_A": 0.04, "mean_PBEsol_born_charge_along_a_b_c_e": [6.01, 5.99, 6.0]}, "O": {"largest_shift_A": 0.64, "mean_PBEsol_born_charge_along_a_b_c_e": [-2.84, -2.83, -2.9]}}, "framework's_bonds": {"ideal": 48, "lost": 0, "new": 0}, "valence_edge": {"over_the_mean_potential_at_the_oxygen_cores_eV": 121.76, "elements'_shares": {"O": 0.96}}, "conduction_edge": {"over_the_mean_potential_at_the_oxygen_cores_eV": 124.83, "elements'_shares": {"Ti": 0.85, "Hf": 0.07, "O": 0.06}}}, "changes": {"from": "perovskite SrTiO₃, stress-free", "1000 over the mean static permittivity": {"r²SCAN+rVV10": 14.1, "PBEsol": 13.6, "LDA": 15.0, "methods_agree_on_the_sign": "yes"}, "the permittivity between fields of ±1 MV/cm along the most polarisable axis": {"r²SCAN+rVV10": -152.0, "PBEsol": -168.0, "LDA": -112.4, "methods_agree_on_the_sign": "yes"}, "the gap, in eV": {"r²SCAN+rVV10": 0.69, "PBEsol": 0.6, "LDA": 0.64, "HSE06": 0.75, "dielectric-dependent hybrid": 1.05, "methods_agree_on_the_sign": "yes"}}, "r²SCAN+rVV10_structure": {"cell_A": [[7.893, -0.032, 0.001], [-0.032, 7.905, -0.002], [0.001, -0.002, 7.889]], "fractional_positions": {"Sr": "0.0000 0.0210 0.0022; 0.0219 0.0020 0.5032; 0.9946 0.5064 0.9994; 0.5035 0.9848 0.5003", "Ca": "0.0243 0.4789 0.5003; 0.4806 0.0192 0.0018; 0.4786 0.4961 0.9989; 0.5224 0.4757 0.4980", "Ti": "0.2649 0.2573 0.2538; 0.2558 0.2444 0.7529; 0.2515 0.7342 0.7484; 0.7607 0.2506 0.2532", "Hf": "0.2511 0.7475 0.2489; 0.7484 0.2519 0.7508; 0.7467 0.7481 0.2492; 0.7492 0.7480 0.7500", "O": "0.2448 0.2391 0.9985; 0.9948 0.2163 0.2670; 0.2838 0.0093 0.2604; 0.2657 0.2754 0.4985; 0.0080 0.2220 0.7341; 0.2862 0.0106 0.7379; 0.3076 0.7600 0.9925; 0.9988 0.7816 0.2012; 0.2065 0.4919 0.2333; 0.1986 0.7395 0.5069; 0.0068 0.7845 0.7943; 0.2124 0.5042 0.7656; 0.7647 0.2899 0.0082; 0.4947 0.2967 0.2331; 0.7028 0.0055 0.2034; 0.7195 0.2111 0.4931; 0.4927 0.3044 0.7658; 0.7009 0.0007 0.8002; 0.7070 0.6813 0.9992; 0.4971 0.7007 0.3046; 0.7893 0.4906 0.3025; 0.7794 0.8097 0.4996; 0.4901 0.7090 0.6986; 0.7935 0.5000 0.6903"}}, "notes_on_the_results": {"doubts": ["In r²SCAN+rVV10 and PBEsol a field of 1 MV/cm seems to switch the cell to another polarisation or form, which may even lie slightly lower, so the permittivity between the fields includes that jump, and may not be reversible.", "In r²SCAN+rVV10, PBEsol and the LDA the cell is polar, so its permittivity may be a frozen ferroelectric's, and far from that at room temperature."]}, "run_times": ["a search with the learned potential PET-MAD, 3 runs (20 to 40 atoms): 56 to 306 s each on 16 vCPUs (AMD EPYC, Intel Xeon).", "PBEsol relaxation in VASP, 4 runs (40 atoms): 259 to 559 s each on 32 vCPUs (AMD EPYC, Intel Xeon).", "PBEsol forces on displaced atoms in VASP, 13 runs (40 atoms): 1,429 to 2,601 s each on 32 vCPUs (AMD EPYC, Intel Xeon).", "r²SCAN+rVV10 relaxation in VASP, 2 runs (40 atoms): 681 to 1,783 s each on 32 vCPUs (Intel Xeon).", "PBEsol permittivity and Born charges by perturbation theory in VASP, 2 runs (40 atoms): 1,164 to 1,203 s each on 32 vCPUs (AMD EPYC).", "r²SCAN+rVV10 forces on displaced atoms in VASP, 8 runs (40 atoms): 667 to 1,542 s each on 32 vCPUs (AMD EPYC, Intel Xeon).", "r²SCAN+rVV10 relaxation under constant forces in VASP, 4 runs (40 atoms): 697 to 1,422 s each on 32 vCPUs (AMD EPYC, Intel Xeon).", "r²SCAN+rVV10 levels on a fine mesh in VASP (40 atoms): 941 s on 32 vCPUs (AMD EPYC).", "PBEsol relaxation under constant forces in VASP, 2 runs (40 atoms): 380 to 733 s each on 32 vCPUs (AMD EPYC, Intel Xeon).", "PBEsol levels on a fine mesh in VASP, 2 runs (40 atoms): 623 to 770 s each on 32 vCPUs (AMD EPYC).", "LDA relaxation in VASP (40 atoms): 659 s on 32 vCPUs (AMD EPYC).", "LDA forces on displaced atoms in VASP, 7 runs (40 atoms): 168 to 1,250 s each on 32 vCPUs (AMD EPYC, Intel Xeon).", "LDA permittivity and Born charges by perturbation theory in VASP (40 atoms): 857 s on 32 vCPUs (AMD EPYC).", "LDA relaxation under constant forces in VASP, 2 runs (40 atoms): 461 to 604 s each on 32 vCPUs (AMD EPYC, Intel Xeon).", "LDA levels on a fine mesh in VASP (40 atoms): 614 s on 32 vCPUs (AMD EPYC).", "HSE06 single point in VASP, 3 runs (20 to 40 atoms): 371 to 1,398 s each on 32 vCPUs (AMD EPYC).", "dielectric-dependent hybrid single point in VASP (40 atoms): 1,330 s on 32 vCPUs (AMD EPYC).", "PBEsol relaxation in VASP, 4 runs (20 atoms): 111 to 316 s each on 16 vCPUs (AMD EPYC).", "PBEsol forces on displaced atoms in VASP, 4 runs (20 atoms): 459 to 1,289 s each on 16 vCPUs (AMD EPYC, Intel Xeon).", "r²SCAN+rVV10 relaxation in VASP, 3 runs (20 atoms): 293 to 1,237 s each on 16 vCPUs (AMD EPYC).", "PBEsol permittivity and Born charges by perturbation theory in VASP, 2 runs (20 atoms): 519 to 1,308 s each on 16 vCPUs (AMD EPYC).", "r²SCAN+rVV10 forces on displaced atoms in VASP, 5 runs (20 atoms): 593 to 840 s each on 16 vCPUs (AMD EPYC).", "LDA relaxation in VASP, 2 runs (20 atoms): 231 to 856 s each on 16 vCPUs (AMD EPYC).", "LDA forces on displaced atoms in VASP, 4 runs (20 atoms): 135 to 367 s each on 16 vCPUs (AMD EPYC).", "PBEsol levels on a fine mesh in VASP, 2 runs (20 atoms): 176 to 204 s each on 16 vCPUs (AMD EPYC)."]}